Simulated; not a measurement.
{"formula": "Sr6Cu3P5", "space_group": "P4_2mc", "property": "band gap", "method": {"name": "HSE06, without phonons or spin–orbit coupling, but for the values that name the coupling", "program": "dft", "known_error": "In our tests on 80 compounds of Cu or Ag, HSE06 missed the measured gap by 0.35 eV on average, and was usually too narrow."}, "values": {"band_gap_eV": 1.78, "gap_type": "indirect", "valence_top_at": "X", "conduction_bottom_at": "Γ", "least_direct_gap_eV": 1.85, "least_direct_gap_at": "Γ", "band_gap_with_spin_orbit_eV": 1.78}, "structure": {"cell": {"a": 9.901, "c": 8.265}, "sites": [["Sr", "2a", 0, 0, 0], ["Sr", "2c", 0, 0.5, 0.0589], ["Sr", "8f", 0.258, 0.3073, 0.7145], ["Cu", "2b", 0.5, 0.5, 0.4821], ["Cu", "4d", 0.3687, 0, 0.9416], ["P", "2c", 0, 0.5, 0.6563], ["P", "4d", 0.2212, 0, 0.746], ["P", "4e", 0.2852, 0.5, 0.9964]], "relaxed_in": "r²SCAN+rVV10", "starting_structure": "a calculated one from the Alexandria database"}, "ground_state": {"method": "r²SCAN+rVV10", "program": "dft", "energy_above_hull_meV_per_atom": 123, "band_gap_eV": 1.23, "magnetic_order": "none"}, "notes_on_the_results": {"notes": ["Spin–orbit coupling doesn't change the gap in r²SCAN on this structure, and so is taken not to change HSE06's."]}, "run_times": {"this_property": ["HSE06 single point (28 atoms, 16 k-points): 41 s on 32 vCPUs (Intel Xeon).", "r²SCAN single point, 2 runs (28 atoms): 26 s (3×3×3 k-mesh) and 2.2 min (54 k-points) on 4 vCPUs.", "r²SCAN single point with band energies, 2 runs (28 atoms, 3×3×3 k-mesh): 19 s (bands at 17 k-points) and 30 s (bands at 32 k-points) on 16 vCPUs (AMD EPYC).", "r²SCAN+SOC single point with band energies (28 atoms, 3×3×3 k-mesh, with a search for the band edges over many further k-points): 2.7 min on 16 vCPUs (AMD EPYC).", "Together these used 89 vCPU-minutes.", "Of these, the runs added for a study of the band edges with spin–orbit coupling (methods run: r²SCAN, r²SCAN+SOC) used 67 vCPU-minutes.", "A calculation may also rest on runs that weren't added for it."]}}